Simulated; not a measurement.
{"formula": "Sr2Ca(AsO4)2", "space_group": "R-3m", "property": "large polarons", "method": {"name": "r²SCAN, by Fröhlich's model and Feynman's solution of it, from the band masses, the Born charges and the vibrations at Γ", "program": "dft", "known_error": "In our tests on six simple semiconductors and halides, the electrons' coupling lay within 20% of the value that follows from measurements in five (listed by Devreese, arXiv:cond-mat/0004497) and was half of it in CuCl (whose measured phonon we took from memory), and holes, edges of d or f bands and compounds of Pb, Bi or Po weren't tested."}, "notes": ["The remaining notes are on the crystal's structure and ground state.", "The gap in r²SCAN is typically 20 to 30% too narrow, by our tests."], "caution": "Some of these results are doubtful; see the notes after them.", "values": {"electron_frohlich_coupling": null, "electron_polaron_binding_meV": null, "electron_polaron_mass_m_e": null, "hole_frohlich_coupling": null, "hole_polaron_binding_meV": null, "hole_polaron_mass_m_e": null, "mean_longitudinal_polar_phonon_meV": null}, "structure": {"cell": {"a": 5.554, "c": 19.77}, "sites": [["Sr", "6c", 0, 0, 0.2015], ["Ca", "3a", 0, 0, 0], ["As", "6c", 0, 0, 0.4035], ["O", "6c", 0, 0, 0.3193], ["O", "18h", 0.1669, 0.8331, 0.0982]], "relaxed_in": "r²SCAN", "starting_structure": "a calculated one, made by putting other elements into a structure from the Materials Project or the Crystallography Open Database and relaxing it with the learned potential PET-OMat"}, "ground_state": {"method": "r²SCAN", "program": "dft", "energy_above_hull_meV_per_atom": 18, "magnetic_order": "none"}, "notes_on_the_results": {"notes": ["A vibration at Γ is imaginary, at 55i cm⁻¹, so the crystal would distort. That vibration's kinetic energy is 54% O and 46% Ca. The model can't be solved with that vibration. ε∞, which doesn't depend on the vibrations, is 3.17."]}, "run_times": {"this_property": ["r²SCAN DFPT Γ-point phonons, permittivity and Born charges with their ground state (13 atoms, 4×4×4 k-mesh, further k-points of its own for the field's response): 28 s on 16 vCPUs (AMD EPYC).", "r²SCAN single point with band energies, 4 runs (13 atoms, 4×4×4 k-mesh): from 8 s (bands at 3 k-points) to 17 s (bands at 56 k-points) on 4 vCPUs (AMD EPYC), summing to 49 s.", "Together these used 11 vCPU-minutes."]}}